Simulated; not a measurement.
{"formula": "YAu3", "space_group": "Pmmn", "property": "relaxed structure and ground state", "method": {"name": "rev-vdW-DF2", "program": "VASP 6.6.1", "in_general": "The crystal is relaxed with density functional theory in VASP, a plane-wave PAW code, using rev-vdW-DF2, a nonlocal van der Waals functional, with spin. DFT starts from a learned potential's guess (PET-MAD or PET-OMat) where that lies near the starting structure, and from the starting structure too where the guess goes far. A few collinear magnetic orders are tried wherever a moment survives, and the relaxation keeps the starting symmetry unless such an order lowers it. All this is at 0 K, for perfectly ordered crystals, without zero-point energy, spin–orbit coupling or a Hubbard U. VASP gives the energies, forces and stresses, and our own optimiser moves the atoms and the cell, with the stress corrected for the finite cutoff."}, "values": {"volume_Å3_per_atom": 19.74, "density_g_per_cm3": 14.3, "formation_energy_eV_per_atom": -0.763, "band_gap_eV": 0.0, "magnetic_order": "none"}, "structure": {"origin_choice": 2, "cell": {"a": 5.013, "b": 6.155, "c": 5.119}, "sites": [["Y", "2a", 0.25, 0.25, 0.1566], ["Au", "2b", 0.25, 0.75, 0.1682], ["Au", "4e", 0.25, 0.5068, 0.662]], "relaxed_in": "rev-vdW-DF2", "starting_structure": "a calculated one from the Materials Project", "before_relaxation": {"space_group": "Pmmn", "origin_choice": 2, "cell": {"a": 5, "b": 6.228, "c": 5.103}, "sites": [["Y", "2a", 0.25, 0.25, 0.1555], ["Au", "2b", 0.25, 0.75, 0.1691], ["Au", "4e", 0.25, 0.5077, 0.6614]]}}, "notes_on_the_results": {"notes": ["Relaxed YAu₃: space group Pmmn, 8 atoms in the primitive cell, 19.74 Å³ per atom, 14.30 g/cm³", "Neighbours: Y has 12 Au at 2.98 to 3.08 Å [anticuboctahedron]. Au1 has 8 Au (2 at 2.94, 2 at 2.99 and 4 at 3.09 Å) and 4 Y (2 at 3.01 and 2 at 3.08 Å) [anticuboctahedron]. Au2 has 8 Au at 2.94 to 3.16 Å and 4 Y (1 at 2.98, 1 at 3.03 and 2 at 3.06 Å) [anticuboctahedron].", "Formation energy: −0.763 eV per atom, from hcp Y (space group P6_3/mmc) and fcc Au (space group Fm-3m).", "Magnetism: no moments. No lower state came from starting with parallel spins.", "Band gap (rev-vdW-DF2): none, so it is a metal. The density of states at the Fermi level, averaged over about 0.1 eV, is 0.34 per eV per atom."]}, "run_times": {"this_calculation": ["VASP, rev-vdW-DF2 single point, 4 runs (8 atoms): from 68 s (36 k-points, spin-polarised, light settings) to 8.4 min (150 k-points, spin-polarised, light settings) on 16 vCPUs, summing to 15 min.", "The learned potential PET-OMat, finite-difference Hessian to precondition DFT's relaxation, 2 runs (8 atoms): 9 to 10 s each on 4 vCPUs (AMD EPYC).", "VASP, rev-vdW-DF2 relaxation, 2 runs (8 atoms): 9.2 min (300 k-points, 4 steps) and 9.6 min (120 k-points, 8 steps) on 16 vCPUs (Intel Xeon).", "VASP, rev-vdW-DF2 single point with band energies (8 atoms, 300 k-points, bands at 148 k-points): 7.0 min on 16 vCPUs (Intel Xeon).", "Together these used 11 vCPU-hours."]}}